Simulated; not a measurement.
{"formula": "Rb2CaUSe4", "space_group": "P2/m", "property": "magnetic ground state among collinear orders", "method": {"name": "r²SCAN+rVV10", "program": "dft", "known_error": "On compounds of Ce, Yb and the actinides in our tests, it told rightly whether a magnet has a net moment or is an antiferromagnet in 29 of 41, and gave moments to 30 of 43 that have no magnetic order. Its competing phases and elements may have used any of our builds. Put on one zero, their energies agreed within 0.13 meV per atom in nine of ten, but about one magnetic run in fifty ended in another state."}, "notes": ["The moments are spins alone, and a site's is that within a sphere whose radius is about 0.4 of its atom's shortest bond.", "A label such as Se1 counts that element's sites, in the structure's order.", "The values with spin–orbit coupling rest on a further run, with no atom moved and the spins started along c. All the others leave it out. A small change in an actinide's spin doesn't show that the coupling matters little.", "A partly filled 5f shell has several states in r²SCAN, and a calculation can end in one that is up to 0.1 eV per atom above the lowest, with another gap and another ranking of the magnetic orders.", "The moments on uranium are the spins alone, without the orbital moment, which opposes the spin and is usually as large or larger. The real moments on uranium, and their order, may be quite different, or they may vanish.", "r²SCAN puts the filled 5f levels of uranium too high and the empty ones too low, so the real gap may be much wider than r²SCAN's.", "The ground state's two gaps alone don't show whether spin–orbit coupling has inverted the bands.", "With spin–orbit coupling a gap in r²SCAN+rVV10 is usually too narrow, unless the bands are inverted, so it needn't be nearer the real one than the gap without."], "caution": "Some of these results are doubtful; see the notes after them.", "structure": {"cell": {"a": 7.348, "b": 4.317, "c": 8.228, "beta": 107.41}, "sites": [["Rb", "1a", 0, 0, 0], ["Rb", "1e", 0.5, 0.5, 0], ["Ca", "1f", 0, 0.5, 0.5], ["U", "1g", 0.5, 0, 0.5], ["Se", "2m", 0.2478, 0, 0.6972], ["Se", "2n", 0.2761, 0.5, 0.3017]], "relaxed_in": "r²SCAN+rVV10", "starting_structure": "a calculated one from the Alexandria database"}, "values": {"magnetic_order": "ferromagnetic", "kind_of_order_is_decided_in_this_method": false, "net_moment_μB_per_formula_unit": 2.0, "magnetisation_T": 0.094, "site_moments_μB": {"U": 2.01, "Se1": -0.05, "Se2": -0.04}, "with_spin_orbit": {"sizes_of_spin_moments_μB": {"U": 1.88}, "net_spin_moment_μB_per_formula_unit": 1.91}, "without_it_on_the_same_k_points": {"sizes_of_spin_moments_μB": {"U": 2.01}, "net_spin_moment_μB_per_formula_unit": 2.0}, "list_of_orders": [{"order": "spins opposed in all of the U–U pairs at 4.32 Å, none at 7.35 Å and all at 8.23 Å", "energy_meV_per_magnetic_atom": -22}, {"order": "spins opposed in all of the U–U pairs at 4.32 Å, all at 7.35 Å and all at 8.23 Å", "energy_meV_per_magnetic_atom": -19.4}, {"order": "spins opposed in none of the U–U pairs at 4.32 Å, all at 7.35 Å and none at 8.23 Å", "energy_meV_per_magnetic_atom": -0.5}, {"order": "parallel spins", "energy_meV_per_magnetic_atom": 0}]}, "ground_state": {"method": "r²SCAN+rVV10", "program": "dft", "energy_above_hull_meV_per_atom": 0}, "notes_on_the_results": {"notes": ["By their coarse meshes of k-points, the list's energies can be several meV off.", "The magnetic order is undecided, since the states that were compared may fill their orbitals differently. The values are for the one that ends lowest.", "This is the lowest state found from nine collinear starts. The list's distances and energies, per U, are from rougher runs with fewer k-points, on the structure relaxed from parallel spins. With the two compared states relaxed and with the full k-points, the best other state lies 11.3 meV per U higher. The list leaves out further states, from +0.1 up.", "The rougher runs and the final ones disagree by far more than their k-points explain, so they probably reached different fillings of the orbitals. So the differences from parallel spins in the list aren't couplings of the spins, and the order is in doubt."]}}